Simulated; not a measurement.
{"formula": "Sc4AuAl3", "space_group": "P4/mmm", "property": "optical response and colour of a metal", "method": {"name": "r²SCAN", "program": "dft", "known_error": "In our tests on 21 metals, its reflectance near 633 nm missed the measured one by 4 percentage points in the median, but by 19 to 28 in copper, TiN and AuAl₂, and in an earlier test by 38 in VN."}, "notes": ["The spectrum is that of independent particles, without local fields or spin–orbit coupling. The free electrons' damping isn't calculated, but taken as 0.1 eV. The transitions between bands are smeared by 0.1 eV, and their lifetimes, which would smooth peaks and dips, are left out.", "A reflectance is a flat surface's at normal incidence, and the colour is that of its mirror reflection in daylight. They and ε are means over polarisations. The film is free-standing and has that mean ε, and the sunlight is AM1.5G. The sphere is far smaller than the wavelength, and a value for a range is a mean over photon energy.", "The lowest plasmon is taken as the first energy at which ε₁ rises through zero with an ε₂ under 2, or under 5 if that zero is sharp. The strongest peak of energy loss can lie far higher. Over 8 eV ε₁ often grazes zero, so the plasmon can be many eV wide, and another zero could have counted. Its energy hasn't been tested against measurement."], "values": {"unscreened_plasma_energy_of_free_electrons_eV": 3.22, "least_unscreened_plasma_energy_over_polarisations_eV": 2.34, "polarisation_of_plasmon_and_onset": "across c", "lowest_plasmon_eV": 13.9, "interband_onset_eV": null, "reflectance_percent": {"450 nm": 51, "550 nm": 55, "633 nm": 57, "650 nm": 58}, "permittivity_at_633_nm": {"ε1": -2.4, "ε2": 22}, "interband_ε2": {"0.5 eV": 36, "0.75 eV": 40, "1 eV": 32, "1.25 eV": 27, "1.5 eV": 29, "2 eV": 21, "3 eV": 12, "5 eV": 6.9}, "plasmonic_quality_−ε1/ε2_at_633_nm": 0.11, "colour_CIELAB": {"L*": 79, "a*": 0, "b*": 3, "C*": 3}, "sunlight_absorbed_by_an_opaque_piece_percent": 43, "daylight_through_a_10_nm_film_percent": 23, "width_of_hyperbolic_range_eV": 0.0, "absorption_of_a_small_sphere_in_water_um2_per_um3": {"400 to 700 nm": 17, "700 to 1350 nm": 4.6}, "mean_interband_ε2_from_800_to_2500_nm": 32}, "structure": {"cell": {"a": 3.408, "c": 13.308}, "sites": [["Sc", "2g", 0, 0, 0.1232], ["Sc", "2g", 0, 0, 0.3757], ["Au", "1c", 0.5, 0.5, 0], ["Al", "1d", 0.5, 0.5, 0.5], ["Al", "2h", 0.5, 0.5, 0.2519]], "relaxed_in": "r²SCAN", "starting_structure": "a calculated one from the Alexandria database"}, "ground_state": {"method": "r²SCAN", "program": "dft", "energy_above_hull_meV_per_atom": 30, "magnetic_order": "none"}, "notes_on_the_results": {"notes": ["The free electrons' plasma energy is 3.22 eV (3.6 across c and 2.3 along c). The plasmon is given for light polarised across c, where the crystal conducts best. That polarisation's ε₁ first rises through zero at 0.69 eV, but with an ε₂ of 35 that is too damped to count as a plasmon. The lowest zero that is sharp, or has little loss, is the plasmon at 13.90 eV.", "Up to 8 eV, the mean ε₂ of the transitions between bands has a local peak of 12 at 6.1 eV. For light polarised across c, the ε₂ of the transitions between bands is already over 1 at 0.3 eV, the lowest energy that is looked at, so no onset is given. A clear window, in which it stays under 1 just above the plasmon, is looked for only where the plasmon lies under 5 eV.", "At 633 nm, depending on the polarisation, it reflects 56% across c and 60% along c, a contrast of 4 points.", "Between 0.5 and 5 eV, a small sphere of it in water absorbs with its most prominent peak at 4.57 eV, where its cross-section for each volume is 64 μm² per μm³ and ε is −0.61 + 6.3i for the polarisation that absorbs most. The sphere's plasmon needs ε₁ near −3.5 and a small ε₂.", "From 0.3 eV, the lowest energy that is looked at, to 0.69 eV, ε₁ is negative for one polarisation and positive for another, and that is the widest of several such stretches. But to count as hyperbolic it has to be larger in size than ε₂ in both, and no such range is 0.05 eV wide. Within that stretch it comes nearest at 0.44 eV, where ε is −31 + 45i across c and 32 + 48i along c."]}, "run_times": {"this_property": ["r²SCAN single point with independent-particle optics (8 atoms, 392 k-points, 66 empty bands, k·p interpolation between the k-points): 9.0 min on 4 vCPUs (AMD EPYC)."]}}